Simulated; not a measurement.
{"formula": "SnO", "space_group": "P4/nmm", "property": "a dopant's or impurity's charge states, levels and formation energy", "of": {"defect": "Re on Sn's site"}, "series": ["Guests on Sn's site in SnO (P4/nmm)", "Re on Sn's site in different crystals"], "results": {"r²SCAN+rVV10": {"method": {"name": "r²SCAN+rVV10 supercell at one k-point, searched from several starting structures in PBEsol, corrected for its size, and set against HSE06's band edges, with the energies of the states that are stable or nearly so from a larger supercell of 100 atoms at four k-points", "program": "VASP 6.6.1 for the supercells and the alignment of the band edges, and our DFT code for the host's permittivities, gap in HSE06 and competing phases, with our own scripts for the search, the relaxations and the size correction", "known_error": "As it's run here, against 33 measured levels of 4d and 5d metals on a site (21 in Si or Ge), this method was 0.18 eV off on average, or 14% of the gap (35% at worst), and mostly too high, where guessing mid-gap is 26% off. Any that it didn't find in the gap (5) count as at its edge. That passed our mark. For impurities of all sorts it missed our pass mark in Ge, since it lacked over a fifth of the levels and it often mistook the change from one guest to another: 29 levels were 24% of the gap off on average, and mostly too high. The tests of the method as it's run here weren't blind: the calculation, and our rules for which values count, were refined after results on those cases had been seen, though nothing was fitted to them. Formation energies were checked only for 8 interstitial 3d metals in Si, and were 0.43 eV (16%) from measured ones on average, and mostly too low.", "formation_energies": "They are VASP's, all lowered by 0.07 eV, which is our DFT code's difference from it on single points at a charge of 0, each with its own elements. That is because VASP's PAW files here are lighter."}, "values": {"host_band_gap_in_HSE06_eV": 0.27, "stable_charges": [1, 0], "transition_levels": [{"charges": "+1/0", "above_valence_band_eV": 0.03, "below_conduction_band_eV": 0.25}], "formation_energy_with_fermi_level_at_valence_band_top_eV": {"+2": 4.05, "+1": 3.65, "0": 3.68, "-1": 4.76}, "formation_energy_with_fermi_level_in_mid_gap_eV": 3.68, "growth_for_these_energies": {"favours_the_defect": "most", "chemical_potentials_from_elements_at_0_K_eV": {"Re": 0.0, "Sn": 0.0}, "in_equilibrium_with": ["the phases into which the crystal would decompose, in its place", "elemental Re", "elemental Sn"]}, "unpaired_electrons": {"+1": null, "0": 3}}, "bader_charges": {"method": "Bader's partition of r²SCAN+rVV10's density in our DFT code, on VASP's structures and spins, in units of e. They are usually much smaller than formal charges.", "by_the_cell's_charge": {"+1": {"guest": 1.49, "atom_that_it_replaces": 1.33, "nearest_neighbours": [{"element": "O", "count": 4, "mean_charge": -1.25, "in_the_perfect_crystal": -1.33}]}, "0": {"guest": 1.24, "atom_that_it_replaces": 1.33, "nearest_neighbours": [{"element": "O", "count": 4, "mean_charge": -1.29, "in_the_perfect_crystal": -1.33}]}}}, "second_code": {"method": "Our DFT code repeated the stable states in r²SCAN+rVV10 as single points on VASP's structures and spins, with its own PAW files and its own energies of the elements. It then searched each for a lower electronic state, with the spin free and the atoms held. The structures, the band edges, any change in a larger supercell and any hydrogen-like estimate are taken from the first calculation, so those aren't checked.", "levels_above_valence_band": {"(+1/0)": {"VASP_eV": 0.03, "dft_eV": 0.08, "difference_as_percent_of_the_gap": 20.5}}, "formation_energy_from_the_elements_in_mid_gap": {"VASP_eV": 3.74, "dft_eV": 3.68, "difference_as_percent": -1.8}, "search_by_charge": {"+1": "It found no state more than 0.05 eV lower.", "0": "It found no state more than 0.05 eV lower."}}}, "HSE06": {"method": {"name": "HSE06 supercell at one k-point, with the atoms relaxed from where r²SCAN+rVV10 left them after a search in PBEsol, and corrected for its size, with r²SCAN+rVV10's changes of energy in a larger supercell of 100 atoms at four k-points", "program": "Our DFT code, after the semilocal runs in VASP 6.6.1, with our own scripts for the search, the relaxations and the size correction", "known_error": "As it's run here, against 33 measured levels of 4d and 5d metals on a site (21 in Si or Ge), this method was 0.12 eV off on average, or 10% of the gap (32% at worst), and mostly too high, where guessing mid-gap is 26% off. Any that it didn't find in the gap (6) count as at its edge. That passed our mark. For impurities of all sorts it missed our pass mark in Ge, since it lacked over a fifth of the levels and it often mistook the change from one guest to another: 30 levels were 24% of the gap off on average, and mostly too high. The tests of the method as it's run here weren't blind: the calculation, and our rules for which values count, were refined after results on those cases had been seen, though nothing was fitted to them."}, "values": {"host_band_gap_eV": 0.33, "stable_charges": [1, 0], "transition_levels": [{"charges": "+1/0", "above_valence_band_eV": 0.11, "below_conduction_band_eV": 0.22}]}}, "DD-RSH-CAM": {"method": {"name": "DD-RSH-CAM supercell at one k-point, with the atoms relaxed from where r²SCAN+rVV10 left them after a search in PBEsol, and corrected for its size, with r²SCAN+rVV10's changes of energy in a larger supercell of 100 atoms at four k-points", "program": "Our DFT code, after the semilocal runs in VASP 6.6.1, with our own scripts for the search, the relaxations and the size correction", "known_error": "As it's run here, against 31 measured levels of 4d and 5d metals on a site (21 in Si or Ge), this method was 0.17 eV off on average, or 13% of the gap (32% at worst), and mostly too high, where guessing mid-gap is 25% off. Any that it didn't find in the gap (6) count as at its edge. That passed our mark. It gave no value for 2 more. For impurities of all sorts it missed our pass mark in Ge, since it lacked over a fifth of the levels and it often mistook the change from one guest to another: 30 levels were 23% of the gap off on average, and mostly too high. The tests of the method as it's run here weren't blind: the calculation, and our rules for which values count, were refined after results on those cases had been seen, though nothing was fitted to them."}, "values": {"host_band_gap_eV": 0.56, "stable_charges": [1, 0], "transition_levels": [{"charges": "+1/0", "above_valence_band_eV": 0.27, "below_conduction_band_eV": 0.29}], "capture_of_a_carrier": {"charge_before": 1, "captures": "electron", "zero_phonon_line_eV": 0.29, "relaxation_energy_eV": 0.3, "mean_phonon_energy_meV": 46, "huang_rhys_factor": 6.6, "classical_barrier_to_nonradiative_capture_eV": 0.0, "emission_peak_if_radiative_eV": null, "emission_width_at_300_K_eV": null}}}}, "agreement": "The functionals r²SCAN+rVV10, HSE06 and DD-RSH-CAM agree that this defect can turn positive (a donor level), and that it is stable at a charge of +1 and 0. A level counts here however deep it is, and needn't dope the crystal. The one level that can be compared is (+1/0): r²SCAN+rVV10, HSE06 and DD-RSH-CAM put it 11%, 33% and 48% of the way up their gaps, and differ by 37% of the gap. These results aren't independent: the hybrids start from r²SCAN+rVV10's structures and spins, or from each other's, and try no other charge, and r²SCAN+rVV10 takes HSE06's band edges. At a charge of +1 their spins differ, with a net moment of 2 μB in r²SCAN+rVV10, 4 μB in HSE06 and 4 μB in DD-RSH-CAM.", "formation_energy_from_the_elements_in_mid_gap": {"about": "The guest comes from its element at 0 K, and any atom that it replaces returns to its own, so no compound limits their chemical potentials. The Fermi level is in the middle of HSE06's gap, and each method has its own lowest charge there. The elements have r²SCAN's structures and magnetic orders in each method, but for weak moments and moves worth under 0.05 eV, and any change that r²SCAN found in a larger supercell is added in each. Unless it's noted otherwise, the r²SCAN and rev-vdW-DF2 values are VASP's, shifted by our DFT code's difference from it on single points in r²SCAN. The HSE06 value comes from the same code and supercells as its levels, with no dispersion forces. The rev-vdW-DF2 value comes from single points in VASP on r²SCAN's structures and spins, at each charge within 0.5 eV of the lowest in r²SCAN. HSE06's and rev-vdW-DF2's formation energies haven't been checked against measurements. The charge in mid-gap is 0 in r²SCAN+rVV10, 0 in HSE06, +1 in rev-vdW-DF2. HSE06's value rests on elemental Re, and a hybrid is poorly suited to a metal with partly filled d bands.", "r²SCAN+rVV10": {"program": "VASP, shifted towards our DFT code", "charge": 0, "energy_eV": 3.68}, "HSE06": {"program": "our DFT code", "charge": 0, "energy_eV": 3.2, "by_charge_with_fermi_level_at_valence_band_top_eV": {"+1": 3.08, "0": 3.2}}, "rev-vdW-DF2": {"program": "VASP, shifted towards our DFT code", "charge": 1, "energy_eV": 3.97}, "agreement": {"on_the_sign": "they agree", "spread_eV": 0.77, "spread_as_percent_of_the_mean_size": 21}}, "explaining_quantities": {"about": "These are for the first supercell, and the charges that came out stable, except those whose energy is only an estimate. Each functional relaxes from the last one's structure, and stops once it's predicted to gain under 8 meV more (16 in r²SCAN, after its first step), so distances may be a few hundredths of an Å off its own minimum, or still the last one's. One k-point can split bonds that should be equal, by as much as 6% for a soft centre in a narrow gap, and so a splitting of that size doesn't show a real distortion. A guest's move off its site may be false too. Orbitals are Kohn–Sham ones at the supercell's one k-point, which misses the band edges, and count from that functional's own valence-band top with no correction for the cell's charge, so they aren't transition levels. The nearest atoms needn't all be bonded.", "host_band_edges_on_r²SCAN+rVV10's_structure_with_the_mean_potentials_aligned": {"r²SCAN+rVV10": {"valence_band_top_eV": 0.0, "conduction_band_bottom_eV": 0.03}, "HSE06": {"valence_band_top_eV": -0.16, "conduction_band_bottom_eV": 0.11}}, "host_static_permittivity_in_r²SCAN_principal_values": [12.6, 22.2, 22.2], "r²SCAN+rVV10": {"moments_and_shares": "within VASP's atomic spheres", "nearest_atoms_of_the_replaced_atom_Å": {"O": [2.22, 2.22, 2.22, 2.22]}, "by_charge": {"+1": {"is_settled": false, "nearest_atoms_Å": {"O": [1.93, 1.94, 2.03, 2.03]}, "guest_off_its_site_Å": 0.45, "largest_move_of_a_host_atom_Å": 0.13, "the_cell's_moment_μB": 2, "moment_on_the_guest_μB": 1.78, "highest_filled_orbital": {"eV": -0.36, "percent_on_the_guest": 23}, "lowest_empty_orbital": {"eV": 0.29, "percent_on_the_guest": 51}}, "0": {"nearest_atoms_Å": {"O": [2.02, 2.02, 2.03, 2.03]}, "guest_off_its_site_Å": 0.56, "largest_move_of_a_host_atom_Å": 0.11, "the_cell's_moment_μB": 3, "moment_on_the_guest_μB": 2.46, "highest_filled_orbital": {"eV": -0.11, "percent_on_the_guest": 27}, "lowest_empty_orbital": {"eV": 1.08, "percent_on_the_guest": 10}}}}, "HSE06": {"moments_and_shares": "Hirshfeld's and Voronoi's, in our DFT code", "nearest_atoms_of_the_replaced_atom_Å": {"O": [2.21, 2.21, 2.21, 2.21]}, "by_charge": {"+1": {"nearest_atoms_Å": {"O": [1.99, 1.99, 1.99, 1.99]}, "guest_off_its_site_Å": 0.6, "largest_move_of_a_host_atom_Å": 0.12, "the_cell's_moment_μB": 4, "moment_on_the_guest_μB": 3.1, "highest_filled_orbital": {"eV": -0.33, "percent_on_the_guest": 5}, "lowest_empty_orbital": {"eV": 0.7, "percent_on_the_guest": 44}}, "0": {"nearest_atoms_Å": {"O": [2.0, 2.0, 2.0, 2.01]}, "guest_off_its_site_Å": 0.65, "largest_move_of_a_host_atom_Å": 0.09, "the_cell's_moment_μB": 3, "moment_on_the_guest_μB": 2.48, "highest_filled_orbital": {"eV": -0.12, "percent_on_the_guest": 46}, "lowest_empty_orbital": {"eV": 1.46, "percent_on_the_guest": 2}}}}, "DD-RSH-CAM": {"moments_and_shares": "Hirshfeld's and Voronoi's, in our DFT code", "nearest_atoms_of_the_replaced_atom_Å": {"O": [2.2, 2.2, 2.2, 2.2]}, "by_charge": {"+1": {"nearest_atoms_Å": {"O": [1.99, 1.99, 1.99, 1.99]}, "guest_off_its_site_Å": 0.65, "largest_move_of_a_host_atom_Å": 0.14, "the_cell's_moment_μB": 4, "moment_on_the_guest_μB": 3.17, "highest_filled_orbital": {"eV": -0.34, "percent_on_the_guest": 3}, "lowest_empty_orbital": {"eV": 0.95, "percent_on_the_guest": 42}}, "0": {"nearest_atoms_Å": {"O": [2.0, 2.0, 2.0, 2.0]}, "guest_off_its_site_Å": 0.68, "largest_move_of_a_host_atom_Å": 0.1, "the_cell's_moment_μB": 3, "moment_on_the_guest_μB": 2.56, "highest_filled_orbital": {"eV": -0.06, "percent_on_the_guest": 46}, "lowest_empty_orbital": {"eV": 1.7, "percent_on_the_guest": 2}}}}}, "structure": {"host": {"relaxed_in": "r²SCAN+rVV10", "relaxed_by": "our DFT code", "origin_choice": 2, "cell": {"a": 3.795, "c": 4.767}, "sites": [["Sn", "2c", 0.25, 0.25, 0.2403], ["O", "2a", 0.75, 0.25, 0]], "starting_structure": "a measured one from the Crystallography Open Database"}, "defect_in_r²SCAN+rVV10": {"supercell_vectors_Å": [[7.589, -3.795, 4.767], [3.795, 7.589, -4.767], [-3.795, 7.589, 4.767]], "the_16_nearest_atoms_from_the_guest_by_charge_Å": {"+1, not settled": [["O", 1.83, -0.01, -0.61], ["O", -1.82, 0.0, -0.66], ["O", 0.0, 1.94, -0.58], ["O", 0.0, -1.95, -0.57], ["Sn", 1.91, 1.96, -1.85], ["Sn", -1.92, 1.98, -1.84], ["Sn", 1.93, -1.98, -1.83], ["Sn", -1.91, -2.0, -1.85], ["Sn", -3.84, 0.0, 0.48], ["Sn", 1.89, 1.86, 2.83], ["Sn", 3.85, 0.01, 0.49], ["Sn", -1.87, 1.83, 2.88], ["Sn", -1.87, -1.84, 2.87], ["Sn", 0.02, 3.88, 0.47], ["Sn", 0.03, -3.88, 0.48], ["Sn", 1.88, -1.9, 2.88]], "0": [["O", 1.95, 0.0, -0.55], ["O", -1.95, -0.01, -0.55], ["O", 0.0, 1.95, -0.54], ["O", 0.0, -1.95, -0.54], ["Sn", 1.94, 1.95, -1.74], ["Sn", 1.95, -1.95, -1.74], ["Sn", -1.95, 1.95, -1.74], ["Sn", -1.96, -1.96, -1.73], ["Sn", 3.82, 0.0, 0.59], ["Sn", -3.84, 0.02, 0.59], ["Sn", 0.02, -3.84, 0.58], ["Sn", 0.01, 3.85, 0.57], ["Sn", 1.87, 1.87, 2.92], ["Sn", 1.87, -1.89, 2.96], ["Sn", -1.89, 1.87, 2.96], ["Sn", -1.89, -1.87, 2.97]]}}}, "notes": {"on all the methods": ["Charges from +3 to −3 were calculated, in a supercell of 48 atoms whose images lie 9.7 Å apart. There, at one mean-value k-point, away from Γ, VASP relaxed 54 defect structures with PBEsol, and then, with r²SCAN+rVV10, the best at each charge that the defect held. A relaxation stops, often at its first step in the second functional, once it is predicted to gain under 4 meV more in the first or 8 meV in the second (16 after its first step), and that gain is counted. One that runs out of steps may have up to 50 meV left. The size correction (after Kumagai and Oba) uses a static permittivity of 13 to 22 by axis. That permittivity may not be converged. Of the structures in PBEsol, 20 began from random distortions, at charges of +2, +1 and 0. Where PBEsol left other forms near the best there, the lowest few were relaxed in r²SCAN+rVV10 too. Last, seven in PBEsol began from the best structure of a nearby charge. That stage found no clearly lower state that is counted.", "Only the nearest neighbours are listed, so longer bonds may be left out.", "Every value leaves out spin–orbit coupling. It is strong in the 5d shell of Re, so any level or spin that involves that shell is less sure.", "The host was relaxed with its symmetry kept. On a coarser k-mesh that both codes took, VASP's gap with the supercell's PAW files differs from our DFT code's in HSE06 by +0.017 eV (+6.2%), and in DD-RSH-CAM by +0.030 eV (+8.4%).", "DD-RSH-CAM's share of exact exchange comes from the electronic permittivity in r²SCAN, and wasn't made self-consistent. Fitted to the screening in the random-phase approximation on r²SCAN's bands, its inverse range is 1.30 Å⁻¹.", "The search can still miss a lower structure. In 91 settled defects of a random sample, twelve further random starting structures at each charge that they held lowered the least energy at some Fermi level by over 0.1 eV in 11, in r²SCAN's first supercell. The median of those falls was 0.4 eV (17% of the gap), and the largest 1.9 eV. Counting unstable charges too, 27 of 424 states fell by over 0.1 eV. This record's values include no such further random structures.", "To scale any error here, 0.1 eV is 37% of this crystal's gap in HSE06. The tests and other runs of ours that the methods' notes cite mostly used earlier builds of the programs."], "on r²SCAN+rVV10": ["Aligned by the mean electrostatic potential, HSE06's valence-band top lies 0.16 eV below r²SCAN+rVV10's, and its conduction-band bottom 0.08 eV above r²SCAN+rVV10's, whose gap is 0.03 eV with the supercell's settings. Since its bands meet or nearly do, r²SCAN+rVV10's edges needn't be the same states as HSE06's, so whatever rests on them is rough. Unless it is said below, a deep level stays put while those edges move, so its depth changes by that edge's shift.", "With r²SCAN+rVV10, VASP also relaxed the states that are stable or nearly so in a larger supercell, of 100 atoms whose images lie 12.3 Å apart, and corrected them likewise. That changed their energies by +0.16 eV at +1 and +0.09 eV at 0. In that cell they and the perfect crystal were last relaxed with four k-points in place of one, which by itself changed their energies by up to 0.03 eV. The results include those changes, while the structures are the first cell's. Any other charge takes the change of the nearest one that was repeated. Counting from the valence-band top, the first cell alone gave (+1/0) at 0.10 eV.", "At a charge of +1, with two unpaired electrons and 88% of the atoms' spin on one Re, it has 4 O at 1.93 to 2.03 Å, where Sn had 4 O at 2.22 Å, and lies 0.5 Å off the site. At a charge of 0, with three unpaired electrons and 89% of the atoms' spin on one Re, it has 4 O at 2.02 Å, where Sn had 4 O at 2.22 Å, and lies 0.6 Å off the site.", "These energies put the crystal 40 meV per atom above its competing phases of other formulas, so it is taken as level with them, which narrows the chemical potentials' range or fixes them.", "Where Re has a partly filled d or f shell, its levels are less sure, since r²SCAN misplaces such a shell. The spin isn't settled, since in the first supercell, with four unpaired electrons the charge of +1 lies only about 0.03 eV higher than with two.", "These numbers aren't settled, and are only for information. With the Fermi level at the valence-band top, the formation energy came out at 4.65 eV at a charge of +3.", "With the Fermi level at the valence-band top, the formation energy is 5.47 eV at a charge of −2 and 6.20 eV at −3. By these runs those charges are never stable, and in a larger cell the defect may not keep them.", "O₂ is taken as no richer than at 1000 K and 1 bar, and all else is at 0 K.", "At a charge of +2, where it isn't stable, the last carriers may be the band's own, which only so small a cell holds near the defect. The level (+1/0) lies inside r²SCAN's own valence band, and would leave the gap if it moved with that edge to HSE06's. The level (+1/0) lies so near the valence-band top that the charge +1 may not be stable.", "The chemical potentials rest on energies at 0 K in r²SCAN+rVV10, by our DFT code, of the elements, the host and any competing phases, each relaxed within its symmetry and searched for lower magnetic states in small cells. Those phases were picked from lists of known and predicted crystals by earlier calculations and learned potentials' estimates, so one may have been missed. Unmeasured cells that seem to be only the host with a little of the guest weren't counted."], "on HSE06": ["Our DFT code then relaxed the perfect cell and eight of the defect's structures in HSE06, on the same lattice but without dispersion forces. The perfect cell's atoms moved by up to 0.02 Å, which gained 0.05 eV, and the defect's structures were given the same moves beforehand. The valence-band top and the gap of 0.33 eV are HSE06's by our DFT code for the crystal's own cell, whose atoms were relaxed likewise, but on a k-mesh and with its symmetry kept. That widened the gap by 0.06 eV.", "At each structure's end our DFT code searched for a lower electronic state, with the net spin free. The atoms were held in that search, so it can miss a state that is lower only once they have moved. For the states that count it found none more than 0.03 eV lower.", "With r²SCAN+rVV10, VASP also relaxed the states that are stable or nearly so in a larger supercell, of 100 atoms whose images lie 12.3 Å apart, and corrected them likewise. That changed their energies by +0.16 eV at +1 and +0.09 eV at 0. In that cell they and the perfect crystal were last relaxed with four k-points in place of one, which by itself changed their energies by up to 0.03 eV. HSE06 wasn't run in that cell, and its energies at those charges are given the same changes. Any other charge takes the change of the nearest one that was repeated.", "As the Fermi level rises through the gap, the defect's charge goes from +1 to 0. (+1/0) lies 0.11 eV above the valence-band top and 0.22 eV below the conduction-band bottom. No negative state was found to be stable in the gap.", "Counting from the valence-band top, the study from r²SCAN+rVV10's energies, in HSE06's gap of 0.27 eV on r²SCAN's structure, has (+1/0) at 0.03 eV.", "At a charge of +1, with four unpaired electrons and 77% of the atoms' spin on one Re, it has 4 O at 1.99 Å, where Sn had 4 O at 2.21 Å, and lies 0.6 Å off the site. At a charge of 0, with three unpaired electrons and 82% of the atoms' spin on one Re, it has 4 O at 2.00 Å, where Sn had 4 O at 2.21 Å, and lies 0.6 Å off the site.", "The defect's own relaxation in HSE06 gained 0.09 eV at +3, 0.05 eV at +2, 0.04 eV at +1, 0.03 eV at 0, 0.03 eV at −1, 0.04 eV at −2 and 0.05 eV at −3.", "Where Re has a partly filled d or f shell, its levels are less sure, since its starting structures and spins come from semilocal functionals, and a hybrid too can misplace such a shell.", "The level (+1/0) lies so near the valence-band top that the charge +1 may not be stable."], "on DD-RSH-CAM": ["Our DFT code then relaxed the perfect cell and eight of the defect's structures in DD-RSH-CAM, on the same lattice but without dispersion forces. The perfect cell's atoms moved by up to 0.03 Å, which gained 0.26 eV, and the defect's structures were given the same moves beforehand. The valence-band top and the gap of 0.56 eV are DD-RSH-CAM's by our DFT code for the crystal's own cell, whose atoms were relaxed likewise, but on a k-mesh and with its symmetry kept. That widened the gap by 0.20 eV. DD-RSH-CAM's share of exact exchange falls from 100% at short range to 13% at long range, which is the inverse of the crystal's electronic permittivity, and is half way between at 0.4 Å.", "At each structure's end our DFT code searched for a lower electronic state, with the net spin free. The atoms were held in that search, so it can miss a state that is lower only once they have moved. At a charge of +3 it found a state 0.05 eV lower, with a net moment of 0.0 μB, which isn't counted, since a carrier is in a band or a wide orbital there, which gains too much by exchange with itself in so small a cell. At a charge of +1 the state that counts is that search's, with four unpaired electrons, and lies 0.34 eV below the state with two unpaired electrons from which the search began, which is part of its gain on relaxing.", "With r²SCAN+rVV10, VASP also relaxed the states that are stable or nearly so in a larger supercell, of 100 atoms whose images lie 12.3 Å apart, and corrected them likewise. That changed their energies by +0.16 eV at +1 and +0.09 eV at 0. In that cell they and the perfect crystal were last relaxed with four k-points in place of one, which by itself changed their energies by up to 0.03 eV. DD-RSH-CAM wasn't run in that cell, and its energies at those charges are given the same changes. Any other charge takes the change of the nearest one that was repeated.", "As the Fermi level rises through the gap, the defect's charge goes from +1 to 0. (+1/0) lies 0.27 eV above the valence-band top and 0.29 eV below the conduction-band bottom. No negative state was found to be stable in the gap.", "Counting from the valence-band top, the study from r²SCAN+rVV10's energies, in HSE06's gap of 0.3 eV, has (+1/0) at 0.03 eV. That puts (+1/0) 0.24 eV below HSE06's conduction-band bottom.", "At a charge of +1, with four unpaired electrons and 79% of the atoms' spin on one Re, it has 4 O at 1.99 Å, where Sn had 4 O at 2.20 Å, and lies 0.6 Å off the site. At a charge of 0, with three unpaired electrons and 84% of the atoms' spin on one Re, it has 4 O at 2.00 Å, where Sn had 4 O at 2.20 Å, and lies 0.7 Å off the site.", "In DD-RSH-CAM some of the charge is in a band at a charge of +2, so that state is left out.", "The defect's own relaxation in DD-RSH-CAM gained 0.09 eV at +3, 0.39 eV at +1, 0.05 eV at 0, 0.06 eV at −1, 0.06 eV at −2 and 0.07 eV at −3.", "At a charge of +1 the defect can capture an electron from the conduction-band bottom, which frees 0.29 eV. The atoms then move, by 2.1 amu^½ Å in mass-weighted distance, and give 0.30 eV to phonons, which is more than that, so it gives off no light. Of that relaxation, 0.16 eV is the correction for the cell's size, mostly for the ions' polarisation beyond it. The motion and its forces are only those within the cell. By the forces that set off that motion, the phonons' mean energy is 46 meV, and so the Huang–Rhys factor is 6.6. The two states' parabolas cross 0.00 eV up, which is the classical barrier to capture without light. Any error in DD-RSH-CAM's gap passes into these energies. Stiff modes rule the phonons' mean energy, so the Huang–Rhys factor is a lower bound. This isn't the light of a transition within Re's own d or f shells, which wasn't calculated. This hybrid's light, as it's calculated here, wasn't checked against measurement. This capture's relaxation rests on one k-point in the first supercell, and has no usable check on more. ", "Where Re has a partly filled d or f shell, its levels are less sure, since its starting structures and spins come from semilocal functionals, and a hybrid too can misplace such a shell.", "In our tests on oxides of Zn, Cd or main-group metals, DD-RSH-CAM's gap was usually wider than the measured one, in nine of them by 0.7 eV on average. So this gap may be too wide, and levels may lie nearer one edge or both than is given."]}, "run_times": ["HSE06 single point, with a search for lower states, in our DFT code (48 atoms): 163 s on 8 vCPUs (AMD EPYC).", "HSE06 relaxation, with a search for lower states, in our DFT code, 9 runs (48 atoms): 127 to 1,158 s each on 8 vCPUs (AMD EPYC, Intel Xeon).", "HSE06 band edges of the host in our DFT code (4 atoms): 5 s on 16 vCPUs (AMD EPYC).", "HSE06 relaxation of the host's own cell in our DFT code (4 atoms): 30 s on 8 vCPUs (Intel Xeon).", "HSE06 band edges of the host in our DFT code (4 atoms): 15 s on 8 vCPUs (AMD EPYC).", "DD-RSH-CAM single point, with a search for lower states, in our DFT code, 2 runs (48 atoms): 249 to 713 s each on 8 vCPUs (AMD EPYC, Intel Xeon).", "DD-RSH-CAM relaxation, with a search for lower states, in our DFT code, 9 runs (48 atoms): 233 to 3,012 s each on 8 vCPUs (AMD EPYC, Intel Xeon).", "DD-RSH-CAM band edges of the host in our DFT code (4 atoms): 12 s on 16 vCPUs (AMD EPYC).", "DD-RSH-CAM relaxation of the host's own cell in our DFT code (4 atoms): 20 s on 8 vCPUs (AMD EPYC).", "DD-RSH-CAM band edges of the host in our DFT code (4 atoms): 45 s on 8 vCPUs (Intel Xeon).", "HSE06 single point of a reference in our DFT code, 2 runs (2 atoms): 22 to 48 s each on 8 vCPUs (AMD EPYC).", "r²SCAN+rVV10 single point, with a search for lower states, in our DFT code, 3 runs (48 atoms): 29 to 327 s each on 8 vCPUs (AMD EPYC, Intel Xeon).", "r²SCAN+rVV10 single point of a reference in our DFT code, 2 runs (2 atoms): 4 to 8 s each on 8 vCPUs (AMD EPYC, Intel Xeon)."]}